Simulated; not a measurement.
{"material": "amorphous Sn₇₃In₂₇ oxide", "nominal_atomic_percent": {"In": 9.42, "O": 65.1, "Sn": 25.48}, "how_its_cells_were_made": "The learned potential PET-MAD-S 1.6 cooled 6 melts of about 102 atoms (starting temperature 3400 to 4000 K) at 75 to 88 K/ps, with its pressure corrected to DFT's, to 45% of their starting temperature, and then to 300 K in a few ps. VASP, in r²SCAN+rVV10 without spin, then relaxed each glass's atoms and volume at 0 K. Springs kept the hot anions from pairing. So fast a quench leaves more disorder than a real glass has, and the composition may really crystallise or unmix.", "cell": "Number 5 of 6. One cell's values scatter about the glass's.", "atoms_in_the_cell": {"In": 10, "O": 65, "Sn": 25}, "structure": {"method": "A learned potential's quench, last relaxed in r²SCAN+rVV10 by our DFT code.", "cubic_cell_side_angstrom": 10.804, "positions_angstrom": {"In": [[1.67, 10.13, 4.54], [9.67, 2.43, 1.97], [7.62, 6.52, 6.11], [0.29, 5.42, 5.14], [1.81, 1.41, 1.03], [8.02, 5.06, 2.92], [2.13, 8.29, 7.47], [4.01, 0.35, 9.5], [10.6, 8.7, 10.05], [2.66, 6.41, 10.14]], "O": [[6.11, 3.38, 9.99], [1.16, 7.58, 9.12], [2.81, 0.2, 2.84], [0.21, 10.61, 9.25], [3.73, 2.57, 2.33], [1.03, 3.43, 1.57], [4.05, 5.15, 3.74], [1.51, 3.59, 4.2], [3.64, 4.86, 1.06], [6.28, 4.88, 7.21], [8.18, 1.62, 0.67], [9.06, 4.43, 1.03], [10.49, 9.06, 3.81], [4.21, 5.07, 9.23], [9.32, 10.2, 0.19], [3.76, 7.44, 0.96], [1.73, 6.07, 3.32], [9.88, 6.0, 3.48], [6.79, 6.19, 10.19], [1.67, 6.81, 5.92], [4.7, 1.97, 8.18], [7.93, 2.91, 6.4], [0.88, 6.05, 0.65], [9.62, 4.92, 9.25], [1.69, 4.6, 9.32], [7.79, 8.29, 4.85], [1.98, 2.11, 7.79], [6.63, 7.65, 7.56], [5.35, 10.21, 4.57], [5.19, 9.77, 2.02], [2.74, 10.44, 7.83], [3.49, 1.14, 5.31], [8.61, 3.14, 3.58], [3.5, 3.9, 6.51], [4.53, 6.42, 6.08], [9.35, 5.53, 6.42], [2.71, 10.46, 0.17], [6.2, 4.49, 1.71], [3.77, 7.62, 8.7], [8.67, 8.11, 9.41], [6.85, 7.12, 2.07], [0.11, 0.78, 2.23], [6.44, 1.26, 2.85], [7.52, 0.54, 9.04], [8.71, 9.73, 7.25], [9.45, 7.78, 1.29], [2.33, 8.48, 3.39], [0.87, 1.03, 5.51], [6.59, 9.32, 10.55], [0.48, 3.86, 6.5], [6.39, 0.86, 6.35], [8.8, 0.42, 4.46], [6.77, 5.49, 4.51], [3.28, 9.02, 5.77], [10.69, 2.3, 10.63], [4.86, 7.53, 3.55], [7.83, 9.72, 2.3], [10.03, 1.71, 7.84], [5.31, 9.99, 8.2], [0.44, 9.48, 6.37], [5.59, 2.79, 4.63], [3.17, 2.42, 10.4], [0.89, 8.84, 1.32], [5.23, 1.11, 0.32], [8.23, 2.99, 8.91]], "Sn": [[7.24, 9.37, 8.51], [7.76, 4.45, 10.26], [3.22, 3.46, 8.59], [6.69, 2.1, 7.94], [0.21, 4.34, 10.62], [4.56, 1.11, 3.55], [9.89, 9.86, 2.06], [9.37, 1.07, 9.72], [4.86, 3.12, 0.68], [6.78, 0.17, 1.07], [7.44, 1.86, 4.71], [5.18, 4.56, 5.44], [2.03, 2.65, 5.83], [0.32, 7.08, 2.28], [0.81, 0.44, 7.5], [5.17, 6.38, 8.08], [7.69, 7.74, 0.32], [3.2, 9.25, 1.71], [2.5, 4.28, 2.67], [3.22, 7.17, 4.7], [4.54, 10.58, 6.44], [6.38, 8.84, 3.47], [5.01, 6.14, 2.04], [9.31, 9.59, 5.43], [9.54, 3.72, 7.43]]}}, "density": {"method": "The volume that VASP's r²SCAN+rVV10 gave after the learned potential's quench.", "known_error": "It was 4% from the measured density (root mean square) in 45 oxide glasses and dense films.", "g_per_cm3": 6.79}, "thermal_conductivity": {"method": "Calculated by the harmonic theory of Allen and Feldman, in r²SCAN+rVV10 without spin, by our plane-wave PAW DFT code. That relaxed the cell's atoms again at its volume, to 0.003 eV/Å, and found its force constants by perturbation theory, at 500 eV and Γ. They were interpolated to 4×4×4 wavevectors, with the long-ranged forces of the Born charges. A mode's diffusivity sums its couplings to the others by the heat flux, and we gave that sum's delta function a Gaussian's standard deviation of 1.1 meV, which is four spacings of the lower half of the modes. The modes have Bose–Einstein statistics, and the structure is frozen at every temperature. Anharmonicity, the long free paths of sound waves, any electrons' heat and a film's interfaces are left out.", "known_error": "It usually reads low, and it failed its check on films. For about 55 bulk oxide glasses at room temperature, it gave a median 0.8 of the measured value, and 0.65 to 1.1 for eight in ten. About a quarter of those were measured as diffusivities, which we multiplied by our own heat capacities. For 19 oxide and nitride films the median was 0.8 too, but that range was 0.5 to 1.6, and it predicted the changes between one laboratory's films no better than assuming none. In–Zn and In–Ga–Zn oxides read 0.45 to 0.75, and no oxide of Hf or Zr could be checked. Other temperatures are nearly unchecked, and the cold values can be much lower still, as Si₃N₄'s was at 100 K.", "cautions": ["Some of these results are doubtful; see the notes after them."], "at_300_k_w_per_m_k": 0.819, "along_x_y_and_z_at_300_k_w_per_m_k": [0.8, 0.836, 0.82], "by_temperature_w_per_m_k": {"100 K": 0.427, "150 K": 0.58, "200 K": 0.689, "250 K": 0.765, "300 K": 0.819, "400 K": 0.884, "500 K": 0.92, "600 K": 0.942}, "notes_on_the_results": {"cautions": ["In this cell, the Bragg reflections are near or over our limit for a glass, so there may be some crystalline order."]}}, "dielectric_response": {"method": "Perturbation theory in r²SCAN+rVV10 by our DFT code, on a shifted 2×2×2 mesh, with the ions' part from the harmonic modes at Γ. One soft mode can dominate that part in a cell.", "known_error": "These weren't themselves checked against measurements. In 356 oxide cells both constants were a median 2% above those of a method in VASP, whose static constant erred by about 25% against measured oxides. That one was 1.6 to 1.8 times too high for five of nine films with much La or Zr, and only 0.4 to 0.6 of the four highest measured constants, those of Nb₂O₅, SrTa₂O₆, LaLuO₃ and a bismuth borate.", "electronic_dielectric_constant": 4.4, "static_dielectric_constant": 15.7, "mean_born_charges_e": {"In": 3.4, "O": -2.12, "Sn": 4.15}}, "run_times": ["r²SCAN+rVV10 relaxation, perturbation theory with a field and Allen–Feldman sums in our DFT code (100 atoms): 564 s on 16 vCPUs (AMD EPYC)."]}